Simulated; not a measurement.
{"formula": "Ba2MgBiAs", "space_group": "Cmc2_1", "property": "dielectric response", "method": {"name": "r²SCAN perturbation theory for the field, and r²SCAN+rVV10 finite displacements for the vibrations, at 0 K", "program": "dft", "known_error": "In our tests against measurements, in r²SCAN, electronic permittivities of main-group and closed-shell compounds were typically 4% too high (65 crystals), and static ones under 20 were 4% off (85, mostly measured at room temperature)."}, "notes": ["In our tests on crystals that have gaps under 1.5 eV and no Pb or Bi, the electronic permittivity was up to 40% off.", "The indices and the reflectance, at normal incidence, hold well below the gap and above the vibrations, and the polarisability is by Clausius and Mossotti's relation. A single permittivity is a mean over directions, and the single index and the reflectance follow from the mean electronic permittivity. The principal indices are listed lowest first, and the birefringence is their spread.", "Tensors have x along a and y in the plane of a and b, and a Born tensor is that of the atom at its site's listed position, with a row for each direction of the field. An element's sites are numbered in the structure's order.", "The listed frequencies are harmonic, at Γ and transverse, with each degenerate set given once. Stability away from Γ wasn't calculated.", "The static permittivity is for a cell that keeps its shape, so it leaves out any part from a piezoelectric strain.", "The remaining notes are on the crystal's structure and ground state.", "The ground state's two gaps alone don't show whether spin–orbit coupling has inverted the bands.", "Without spin–orbit coupling, the gap in r²SCAN+rVV10 of a compound of Pb, Bi or Po can be far wider than the real one, as it is in PbTe and Bi₂Te₃.", "With spin–orbit coupling a gap in r²SCAN+rVV10 is usually too narrow, unless the bands are inverted, so it needn't be nearer the real one than the gap without."], "caution": "Some of these results are doubtful; see the notes after them.", "values": {"static_permittivity": 16.0, "electronic_permittivity": 9.25, "ionic_permittivity": 6.79, "refractive_index": 3.04, "principal_refractive_indices": [2.978, 3.073, 3.073], "birefringence": 0.095, "reflectance_below_the_gap": 0.255, "electronic_polarisability_Å3_per_formula_unit": 31.5, "static_permittivity_tensor": [[15.4, 0, 0], [0, 16.4, 0], [0, 0, 16.3]], "electronic_permittivity_tensor": [[9.44, 0, 0], [0, 8.87, 0], [0, 0, 9.45]], "born_charges_e": [{"site": "Ba1", "mean": 2.11, "tensor": [[2.22, 0, 0], [0, 1.37, -0.06], [0, -0.06, 2.73]]}, {"site": "Ba2", "mean": 2.46, "tensor": [[2.31, 0, 0], [0, 3.23, -0.6], [0, -0.51, 1.84]]}, {"site": "Mg", "mean": 1.78, "tensor": [[2.05, 0, 0], [0, 1.45, -0.06], [0, 0.2, 1.83]]}, {"site": "Bi", "mean": -3.0, "tensor": [[-3.0, 0, 0], [0, -2.71, 0.46], [0, -0.1, -3.28]]}, {"site": "As", "mean": -3.34, "tensor": [[-3.57, 0, 0], [0, -3.34, -0.19], [0, -0.03, -3.12]]}], "infrared_active_frequencies_cm-1": [36, 60, 64, 69, 74, 82, 85, 90, 92, 96, 101, 109, 110, 111, 115, 141, 143, 161, 187, 225, 231, 235], "permittivity_that_each_adds": [0.32, 0.18, 0.15, 0.03, 0.01, 0.0, 1.15, 0.09, 0.08, 0.02, 0.72, 0.06, 1.25, 0.12, 0.68, 0.19, 0.23, 0.75, 0.07, 0.51, 0.14, 0.06], "other_optical_frequencies_cm-1": [57, 78, 85, 96, 225], "highest_polar_longitudinal_frequency_cm-1": 245}, "structure": {"cell": {"a": 4.736, "b": 17.723, "c": 8.577}, "sites": [["Ba", "4a", 0, 0.041, 0], ["Ba", "4a", 0, 0.2171, 0.3622], ["Mg", "4a", 0, 0.404, 0.153], ["Bi", "4a", 0, 0.4322, 0.7996], ["As", "4a", 0, 0.1644, 0.726]], "relaxed_in": "r²SCAN+rVV10", "starting_structure": "a calculated one from the Open Quantum Materials Database"}, "ground_state": {"method": "r²SCAN+rVV10", "program": "dft", "energy_above_hull_meV_per_atom": 23, "magnetic_order": "none"}, "notes_on_the_results": {"notes": ["The least direct gap is only 0.62 eV in r²SCAN+rVV10, whose gaps are usually too narrow, and spin–orbit coupling is left out, so the electronic permittivity and the figures that follow from it may be far off.", "Of the 6.79 that the ions add to the mean permittivity, 1.25 comes from the vibration at 110 cm⁻¹ (kinetic energy 45% Ba and 41% As), 1.15 from that at 85 cm⁻¹ (56% Ba and 43% Bi) and 0.75 from that at 161 cm⁻¹ (76% Mg and 21% As). The lowest vibration that adds 0.1 or more is at 36 cm⁻¹ (48% Bi and 45% Ba), and adds 0.32. The polar vibrations' mean frequency, weighted by what each adds and taken over inverse squares, is 91 cm⁻¹.", "The lowest optical vibration's kinetic energy is 48% Bi and 45% Ba, and the highest one's 90% Mg.", "Spin–orbit coupling may invert the bands, and these values, which leave it out, could then be far off."]}, "run_times": {"this_property": ["r²SCAN+rVV10 finite-difference Γ-point phonons with their ground state (10 atoms, 144 k-points): 1.7 min on 16 vCPUs (AMD EPYC).", "r²SCAN DFPT permittivity and Born charges with their ground state (10 atoms, 144 k-points, further k-points of its own for the field's response): 73 s on 16 vCPUs (AMD EPYC).", "Together these used 47 vCPU-minutes."]}}